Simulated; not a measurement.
{"formula": "BaCl2", "space_group": "Fm-3m", "property": "orbital make-up of the electronic states", "method": {"name": "r²SCAN+rVV10, with Löwdin's projections of the states", "program": "our DFT code", "known_error": "In our tests on 61 crystals, our DFT code and VASP agreed within 0.05 eV on a centre and 1 point on a share nine times in ten, but another choice of orbitals often changes a share by 10 to 60% of itself, and typically moves a centre by 0.1 eV, or by 0.3 for an early metal's d and 0.7 for a metal's p."}, "notes": ["Our DFT code projects the states on free atoms' orbitals, made orthogonal by Löwdin's method, and our own script averages over energy, so counts and shares are approximate.", "A shell's centre is the mean energy of the middle 80% of its filled states, over all its element's atoms, and its marks are the means around their 10% and 90% points. Its count includes its share of the bonds, so a formally empty shell has one too.", "Energies are from the valence-band top, and states are counted down to −17 eV. A shell may have gaps between its marks, so its centre is a mean and needn't be a level. Weight in a distant band can pull a mark far out, and the centre too.", "The shares of the highest filled and the lowest empty state are means over any states that are degenerate with them. Those within 0.3 eV can differ, since a flatter band nearby can outweigh that state.", "The rest of the states lies in shells that aren't named, such as most elements' outer s, or in no orbital, as between the atoms. Most metals' empty p shells aren't projected on, so their neighbours' counts and shares take in part of that weight.", "The empty d shell of Ba is projected on for the shares, and not for the counts.", "The d shell of Ba is wide enough to take in part of the neighbours' states, so its weight in the filled states can be too high.", "These states are calculated without spin–orbit coupling, which would split Ba 5p.", "The remaining notes are on the crystal's structure and ground state.", "A real form can lie above another if it is made at high pressure or temperature. DFT can also misrank two forms, as r²SCAN puts rutile above anatase, and hcp Co above bcc.", "The gap of a halide in r²SCAN+rVV10 is typically 25 to 35% too narrow, by our tests."], "values": {"filled_shells": {"Ba 5p": {"electrons_per_atom": 6.0, "centre_eV": -10.21, "lower_mark_eV": -10.6, "upper_mark_eV": -9.9}, "Cl 3p": {"electrons_per_atom": 5.8, "centre_eV": -0.9, "lower_mark_eV": -1.6, "upper_mark_eV": -0.2}}, "shares_within_0.3_eV_of_the_valence_band_top_percent": {"Cl 3p": 96, "Ba 5d": 2, "the rest": 1}, "shares_within_0.3_eV_of_the_conduction_band_bottom_percent": {"Ba 5d": 78, "Cl 3p": 9, "the rest": 13}, "shares_of_the_highest_filled_state_percent": {"Cl 3p": 99, "the rest": 1}, "shares_of_the_lowest_empty_state_percent": {"Ba 5d": 80, "Cl 3p": 9, "the rest": 12}}, "structure": {"cell": {"a": 7.291}, "sites": [["Ba", "4a", 0, 0, 0], ["Cl", "8c", 0.25, 0.25, 0.25]], "relaxed_in": "r²SCAN+rVV10", "starting_structure": "a measured one from the Crystallography Open Database"}, "ground_state": {"method": "r²SCAN+rVV10", "program": "our DFT code", "energy_above_hull_meV_per_atom": 15, "magnetic_order": "none"}, "notes_on_the_results": {"notes": ["The highest energy at which Ba 5p holds most of the states is −9.73 eV, and the next band begins 7.65 eV above that.", "The remaining notes are on the crystal's structure and ground state.", "The crystal lies 15 meV per atom above another structure of this formula, a measured one (COD 1528836) in space group Pnma."]}, "run_times": {"this_property": ["Our DFT code, r²SCAN+rVV10 single point with density of states, 2 runs (3 atoms, 6×6×6 k-mesh, 13×13×13 k-mesh for the density of states): 8 s each on 4 vCPUs (AMD EPYC).", "Of these, the runs added for the analysis of the shells (methods run: r²SCAN+rVV10) used 32 vCPU-seconds.", "Of these, the runs added for the analysis of the band edges (methods run: r²SCAN+rVV10) used 32 vCPU-seconds.", "A calculation may also rest on runs that weren't added for it."]}}